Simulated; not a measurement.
{"formula": "InSb", "space_group": "F-43m", "property": "the elastic constants, and the bulk, shear and Young's moduli", "method": {"name": "small strains, starting from the crystal as relaxed in r²SCAN+D3", "program": "our DFT code", "run_in": "r²SCAN+D3", "as_run": ["Our DFT code strained the relaxed crystal, in r²SCAN+D3."], "in_general": "The cell is strained slightly along each independent direction, its atoms are relaxed, and the elastic constants are read from the stresses, in the ground state's own method and magnetic order. The moduli are Hill's means for a dense polycrystal at 0 K. They say how a perfect crystal gives at first, and nothing of when it yields or breaks. Our DFT code, VASP or ABINIT gives the forces and stresses, and our own scripts fit the constants to them. Outside our DFT code they also relax the atoms, and they correct VASP's stress for its cutoff."}, "notes": ["Our DFT code strained the relaxed crystal, in r²SCAN+D3."], "structure": {"cell": {"a": 6.522}, "sites": [["In", "4a", 0, 0, 0], ["Sb", "4c", 0.25, 0.25, 0.25]], "relaxed_in": "r²SCAN+D3", "starting_structure": "a measured one from the Crystallography Open Database"}, "values": {"bulk_modulus_in_GPa": 45, "shear_modulus_in_GPa": 23, "Young's_modulus_in_GPa": 59}, "notes_on_the_results": {"notes": ["Elastic constants in GPa (atoms relaxed under strains of about 1%): C₁₁ = 65.5, C₁₂ = 35.4, C₄₄ = 30.2.", "A polycrystal, by Hill's mean: bulk modulus 45.4 GPa, shear modulus 22.8 GPa, Young's modulus 58.6 GPa, Poisson's ratio 0.28."]}, "run_times": {"this_calculation": ["Our DFT code, r²SCAN+D3 relaxation in a fixed cell for the elastic constants, 2 runs (2 atoms, 18×18×18 k-mesh, 3 steps): 37 to 86 s each on 16 vCPUs (Intel Xeon)."]}}